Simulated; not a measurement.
{"formula": "Na3SrB5O10", "space_group": "P-1", "property": "large polarons", "method": {"name": "r²SCAN, by Fröhlich's model and Feynman's solution of it, from the band masses, the Born charges and the vibrations at Γ", "program": "dft", "known_error": "In our tests on six simple semiconductors and halides, the electrons' coupling lay within 20% of the value that follows from measurements in five (listed by Devreese, arXiv:cond-mat/0004497) and was half of it in CuCl (whose measured phonon we took from memory), and holes, edges of d or f bands and compounds of Pb, Bi or Po weren't tested."}, "notes": ["Masses are in electron masses, at the polar phonons' energy from each band edge, and α is the Fröhlich coupling. The model leaves out short-range forces, which can trap a carrier whatever its α.", "Here k is in the reciprocal vectors of the cell that is given.", "The remaining notes are on the crystal's structure and ground state.", "The gap in r²SCAN is typically 20 to 30% too narrow, by our tests."], "values": {"electron_frohlich_coupling": 3.94, "electron_polaron_binding_meV": 193, "electron_polaron_mass_m_e": 1.4, "hole_frohlich_coupling": 14.3, "hole_polaron_binding_meV": null, "hole_polaron_mass_m_e": null, "mean_longitudinal_polar_phonon_meV": 46}, "structure": {"cell": {"a": 7.265, "b": 7.565, "c": 9.702, "alpha": 80.89, "beta": 70.58, "gamma": 61.78}, "sites": [["Na", "2i", 0.1526, 0.4959, 0.3359], ["Na", "2i", 0.2058, 0.2822, 0.9479], ["Na", "2i", 0.2777, 0.0161, 0.6147], ["Sr", "2i", 0.213, 0.9475, 0.2751], ["B", "2i", 0.139, 0.6763, 0.5802], ["B", "2i", 0.1603, 0.7496, 0.046], ["B", "2i", 0.3032, 0.6261, 0.7865], ["B", "2i", 0.3874, 0.335, 0.636], ["B", "2i", 0.4919, 0.7713, 0.8774], ["O", "2i", 0.0127, 0.7944, 0.4981], ["O", "2i", 0.0212, 0.7781, 0.1799], ["O", "2i", 0.1579, 0.6512, 0.9376], ["O", "2i", 0.1708, 0.7504, 0.6876], ["O", "2i", 0.2341, 0.4675, 0.564], ["O", "2i", 0.3205, 0.8195, 0.0108], ["O", "2i", 0.3348, 0.1995, 0.1427], ["O", "2i", 0.4091, 0.4122, 0.7479], ["O", "2i", 0.4706, 0.6883, 0.7697], ["O", "2i", 0.4945, 0.8573, 0.3959]], "relaxed_in": "r²SCAN", "starting_structure": "a measured one from the Crystallography Open Database"}, "ground_state": {"method": "r²SCAN", "program": "dft", "energy_above_hull_meV_per_atom": 0, "magnetic_order": "none"}, "notes_on_the_results": {"notes": ["ε∞ is 2.42 and ε₀ is 7.31, and 1/ε∞ − 1/ε₀, as a mean over directions, is 0.271. The longitudinal polar modes that screen most lie between 12 and 184 meV. One mean stands for them only roughly.", "Electrons, at Γ: the conductivity mass is 0.57, and α uses ⟨√m⟩² = 0.57. Summed over the polar modes, α is 3.94, and with a mean phonon of 46 meV the length √(ħ/2mω) is 12.1 Å. The polaron is bound by 193 meV, and its mass is 1.4.", "Holes, at the zone-boundary point k = (0, 0.5, 0.5): the conductivity mass is 7.8, and α uses ⟨√m⟩² = 8.4. Summed over the polar modes, α is 14.29, and with a mean phonon of 49 meV the length √(ħ/2mω) is 3.0 Å. The polaron is bound by 1190 meV, and its mass is 10000. With the band's anisotropy, the coupling adds to the polaron's mass, to first order, as α = 22.85 would in a round band. By direction and band, the masses run from about 1.9 to 32 or more, so one mass stands for them only roughly. The polaron's binding and mass count as no value, since so strongly coupled a carrier may well trap itself and hop, which a large polaron's model doesn't describe. Many carriers would lie further from the edge than the band was followed, so the conductivity mass and the polaron's mass are rough.", "Each band within 0.12 eV of an edge is calculated out to 0.4 Å⁻¹ from it, and interpolated smoothly between the calculated directions. The conductivity mass is from the carriers' mean squared speed in those bands, by Boltzmann's weights. Their kT is set to two fifths of the phonons' energy, so that a parabolic band's current would be carried at that energy.", "For the coupling and the range of masses, a band is taken as a parabola in each direction, which understates α and the polaron's mass where it flattens further out. Where it doesn't reach the phonons' energy, the parabola is fitted where it comes nearest to that, and is rough. In the coupling, a split-off band counts by its Boltzmann factor at 300 K, or is left out if it's over 0.04 eV away and flat in some direction. A polaron's mass is the conductivity mass times the factor that Feynman's whole solution gives for the ellipsoid that best fits its band."]}, "run_times": {"this_property": ["r²SCAN DFPT Γ-point phonons, permittivity and Born charges with their ground state (38 atoms, 24 k-points, further k-points of its own for the field's response): 1.8 min on 16 vCPUs (Intel Xeon).", "r²SCAN single point with band energies, 2 runs (38 atoms, 24 k-points, bands at 189 k-points): 28 to 40 s each on 16 vCPUs (Intel Xeon).", "Together these used 46 vCPU-minutes."]}}